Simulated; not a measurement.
{"formula": "Mg48Si34O85(OH)62", "space_group": "Pm", "property": "the elastic constants, and the bulk, shear and Young's moduli", "method": {"name": "small strains, starting from the crystal as relaxed in revPBE", "program": "our DFT code", "run_in": "revPBE", "as_run": ["Our DFT code strained the relaxed crystal, in revPBE."], "by_quantity": ["bulk modulus: revPBE, Hill's mean"], "in_general": "The cell is strained slightly along each independent direction, its atoms are relaxed, and the elastic constants are read from the stresses, in the ground state's own method and magnetic order. The moduli are Hill's means for a dense polycrystal at 0 K. They say how a perfect crystal gives at first, and nothing of when it yields or breaks. Our DFT code, VASP or ABINIT gives the forces and stresses, and our own scripts fit the constants to them. Outside our DFT code they also relax the atoms, and they correct VASP's stress for its cutoff."}, "notes": ["Our DFT code strained the relaxed crystal, in revPBE."], "caution": "Some of these results are doubtful; see the notes after them.", "values": {"bulk_modulus_in_GPa": 49, "shear_modulus_in_GPa": 32, "Young's_modulus_in_GPa": 79}, "structure": {"cell": {"a": 7.62, "b": 9.41, "c": 44.265, "beta": 91.51}, "sites": [["Mg", "1a", 0, 0, 0], ["Mg", "1a", -0.0026, 0, 0.2494], ["Mg", "1a", 0.0216, 0, 0.1245], ["Mg", "1a", 0.8539, 0, 0.6262], ["Mg", "1a", 0.8605, 0, 0.5017], ["Mg", "1a", 0.8858, 0, 0.7504], ["Mg", "1a", 0.9323, 0, 0.3768], ["Mg", "1a", 0.9462, 0, 0.8751], ["Mg", "1b", 0.017, 0.5, 0.0622], ["Mg", "1b", 0.0158, 0.5, 0.1869], ["Mg", "1b", 0.8524, 0.5, 0.564], ["Mg", "1b", 0.8641, 0.5, 0.6883], ["Mg", "1b", 0.8805, 0.5, 0.4393], ["Mg", "1b", 0.9148, 0.5, 0.8129], ["Mg", "1b", 0.9469, 0.5, 0.3119], ["Mg", "1b", 0.975, 0.5, 0.9374], ["Mg", "2c", -0.0098, 0.3341, 0.2498], ["Mg", "2c", 0.0035, 0.3346, 1.0003], ["Mg", "2c", 0.0169, 0.1657, 0.0626], ["Mg", "2c", 0.0133, 0.1658, 0.1873], ["Mg", "2c", 0.0205, 0.3343, 0.1249], ["Mg", "2c", 0.8543, 0.3343, 0.6258], ["Mg", "2c", 0.8539, 0.1657, 0.5636], ["Mg", "2c", 0.8637, 0.1657, 0.6879], ["Mg", "2c", 0.8632, 0.3341, 0.5013], ["Mg", "2c", 0.8821, 0.3347, 0.7501], ["Mg", "2c", 0.8878, 0.1659, 0.4389], ["Mg", "2c", 0.918, 0.1664, 0.812], ["Mg", "2c", 0.9164, 0.3342, 0.3759], ["Mg", "2c", 0.9464, 0.3351, 0.8751], ["Mg", "2c", 0.9629, 0.1658, 0.3128], ["Mg", "2c", 0.9719, 0.1664, 0.9383], ["H", "1a", 0.1251, 0, 0.5456], ["H", "1a", 0.1297, 0, 0.6674], ["H", "1a", 0.1702, 0, 0.4245], ["H", "1a", 0.1761, 0, 0.7896], ["H", "1a", 0.2137, 0, 0.9147], ["H", "1a", 0.2306, 0, 0.2943], ["H", "1a", 0.2675, 0, 0.0395], ["H", "1a", 0.2724, 0, 0.1667], ["H", "1a", 0.5976, 0, 0.5851], ["H", "1a", 0.6151, 0, 0.7115], ["H", "1a", 0.6232, 0, 0.457], ["H", "1a", 0.6774, 0, 0.8356], ["H", "1a", 0.7006, 0, 0.333], ["H", "1a", 0.7125, 0, 0.9601], ["H", "1a", 0.7397, 0, 0.2041], ["H", "1a", 0.7494, 0, 0.0824], ["H", "1b", 0.1229, 0.5, 0.6065], ["H", "1b", 0.1373, 0.5, 0.4847], ["H", "1b", 0.145, 0.5, 0.7284], ["H", "1b", 0.2029, 0.5, 0.8534], ["H", "1b", 0.1789, 0.5, 0.3558], ["H", "1b", 0.2496, 0.5, 0.9761], ["H", "1b", 0.2543, 0.5, 0.2314], ["H", "1b", 0.2755, 0.5, 0.103], ["H", "1b", 0.6015, 0.5, 0.6483], ["H", "1b", 0.6033, 0.5, 0.5216], ["H", "1b", 0.6376, 0.5, 0.7747], ["H", "1b", 0.6483, 0.5, 0.3943], ["H", "1b", 0.6891, 0.5, 0.8965], ["H", "1b", 0.7082, 0.5, 0.2643], ["H", "1b", 0.7391, 0.5, 0.0214], ["H", "1b", 0.75, 0.5, 0.1432], ["H", "2c", 0.2172, 0.3241, 0.9152], ["H", "2c", 0.2177, 0.3334, 0.2962], ["H", "2c", 0.2479, 0.1705, 0.9782], ["H", "2c", 0.2687, 0.3269, 0.0418], ["H", "2c", 0.2562, 0.1766, 0.2313], ["H", "2c", 0.2727, 0.3252, 0.1679], ["H", "2c", 0.276, 0.174, 0.1049], ["H", "2c", 0.6031, 0.1749, 0.5206], ["H", "2c", 0.5973, 0.3258, 0.5834], ["H", "2c", 0.601, 0.1734, 0.6462], ["H", "2c", 0.6139, 0.3274, 0.709], ["H", "2c", 0.6213, 0.3234, 0.4572], ["H", "2c", 0.6394, 0.1701, 0.7726], ["H", "2c", 0.6614, 0.1667, 0.3923], ["H", "2c", 0.6742, 0.3241, 0.8354], ["Si", "2c", 0.2234, 0.1658, 0.6069], ["Si", "2c", 0.2254, 0.3343, 0.5467], ["Si", "2c", 0.2302, 0.3342, 0.6672], ["Si", "2c", 0.2369, 0.1655, 0.4866], ["Si", "2c", 0.2458, 0.1655, 0.7275], ["Si", "2c", 0.2589, 0.3353, 0.4269], ["Si", "2c", 0.2701, 0.3356, 0.7873], ["Si", "2c", 0.3135, 0.1636, 0.8469], ["Si", "2c", 0.3078, 0.1674, 0.3673], ["Si", "2c", 0.5779, 0.1636, 0.9026], ["Si", "2c", 0.5715, 0.3326, 0.3216], ["Si", "2c", 0.6177, 0.3356, 0.9622], ["Si", "2c", 0.6192, 0.1646, 0.262], ["Si", "2c", 0.638, 0.1655, 0.022], ["Si", "2c", 0.6399, 0.3346, 0.2023], ["Si", "2c", 0.6488, 0.3343, 0.0822], ["Si", "2c", 0.6495, 0.1656, 0.1423], ["O", "1a", -0.0014, 0, 0.5441], ["O", "1a", 0.0031, 0, 0.6673], ["O", "1a", 0.0449, 0, 0.4208], ["O", "1a", 0.0497, 0, 0.7904], ["O", "1a", 0.0867, 0, 0.9152], ["O", "1a", 0.1038, 0, 0.294], ["O", "1a", 0.141, 0, 0.0409], ["O", "1a", 0.1456, 0, 0.1671], ["O", "1a", 0.3026, 0, 0.6058], ["O", "1a", 0.3164, 0, 0.4861], ["O", "1a", 0.3246, 0, 0.7255], ["O", "1a", 0.378, 0, 0.8384], ["O", "1a", 0.3756, 0, 0.3692], ["O", "1a", 0.5128, 0, 0.9111], ["O", "1a", 0.539, 0, 0.2618], ["O", "1a", 0.5703, 0, 0.1433], ["O", "1a", 0.5591, 0, 0.024], ["O", "1a", 0.7242, 0, 0.5843], ["O", "1a", 0.7415, 0, 0.7099], ["O", "1a", 0.75, 0, 0.4578], ["O", "1a", 0.8044, 0, 0.8352], ["O", "1a", 0.8272, 0, 0.3325], ["O", "1a", 0.839, 0, 0.9596], ["O", "1a", 0.8659, 0, 0.2062], ["O", "1a", 0.876, 0, 0.083], ["O", "1b", 0.0111, 0.5, 0.4825], ["O", "1b", 0.0186, 0.5, 0.7288], ["O", "1b", 0.0763, 0.5, 0.8529], ["O", "1b", 0.0522, 0.5, 0.3562], ["O", "1b", 0.1232, 0.5, 0.9777], ["O", "1b", 0.1275, 0.5, 0.2307], ["O", "1b", 0.1489, 0.5, 0.104], ["O", "1b", 0.3046, 0.5, 0.5458], ["O", "1b", 0.3092, 0.5, 0.6658], ["O", "1b", 0.3481, 0.5, 0.7837], ["O", "1b", 0.3392, 0.5, 0.427], ["O", "1b", 0.5038, 0.5, 0.3195], ["O", "1b", 0.5397, 0.5, 0.9658], ["O", "1b", 0.5604, 0.5, 0.2029], ["O", "1b", 0.5697, 0.5, 0.0835], ["O", "1b", 0.728, 0.5, 0.6471], ["O", "1b", 0.73, 0.5, 0.5213], ["O", "1b", 0.7639, 0.5, 0.7729], ["O", "1b", 0.7751, 0.5, 0.3946], ["O", "1b", 0.8157, 0.5, 0.8972], ["O", "1b", 0.8336, 0.5, 0.268], ["O", "1b", 0.8656, 0.5, 0.0214], ["O", "1b", 0.8765, 0.5, 0.1446], ["O", "1b", 0.9963, 0.5, 0.6057], ["O", "2c", 0.0112, 0.1663, 0.6059], ["O", "2c", 0.0132, 0.3338, 0.5446], ["O", "2c", 0.018, 0.3336, 0.6673], ["O", "2c", 0.0251, 0.1659, 0.4832], ["O", "2c", 0.0339, 0.1663, 0.7287], ["O", "2c", 0.048, 0.3356, 0.4215], ["O", "2c", 0.0588, 0.3342, 0.7899], ["O", "2c", 0.0992, 0.1745, 0.3583], ["O", "2c", 0.1048, 0.1678, 0.8538], ["O", "2c", 0.0906, 0.33, 0.9156], ["O", "2c", 0.0911, 0.334, 0.2944], ["O", "2c", 0.1211, 0.1671, 0.9784], ["O", "2c", 0.1296, 0.1694, 0.2308], ["O", "2c", 0.1419, 0.3319, 0.0415], ["O", "2c", 0.1459, 0.3316, 0.1675], ["O", "2c", 0.1492, 0.1683, 0.1044], ["O", "2c", 0.3039, 0.2559, 0.5779], ["O", "2c", 0.3064, 0.2445, 0.6379], ["O", "2c", 0.3105, 0.2433, 0.5182], ["O", "2c", 0.3176, 0.2559, 0.6979], ["O", "2c", 0.3257, 0.2576, 0.4589], ["O", "2c", 0.3375, 0.2421, 0.7579], ["O", "2c", 0.3658, 0.2654, 0.8179], ["O", "2c", 0.355, 0.2428, 0.4003], ["O", "2c", 0.4469, 0.22, 0.8746], ["O", "2c", 0.44, 0.2504, 0.3446], ["O", "2c", 0.5236, 0.2659, 0.9315], ["O", "2c", 0.5234, 0.2564, 0.2887], ["O", "2c", 0.5483, 0.2414, 0.9914], ["O", "2c", 0.5517, 0.2427, 0.2301], ["O", "2c", 0.5637, 0.2566, 0.0513], ["O", "2c", 0.5653, 0.2567, 0.1708], ["O", "2c", 0.5696, 0.2437, 0.1111], ["O", "2c", 0.724, 0.3316, 0.5838], ["O", "2c", 0.7278, 0.1682, 0.6466], ["O", "2c", 0.7298, 0.1685, 0.5209], ["O", "2c", 0.7407, 0.332, 0.7093], ["O", "2c", 0.748, 0.3306, 0.4578], ["O", "2c", 0.7661, 0.167, 0.7722], ["O", "2c", 0.7879, 0.1659, 0.3942], ["O", "2c", 0.8007, 0.33, 0.8348], ["O", "2c", 0.7873, 0.1677, 0.8963], ["O", "2c", 0.7803, 0.3256, 0.3305], ["O", "2c", 0.8293, 0.3341, 0.9601], ["O", "2c", 0.8302, 0.1645, 0.2673], ["O", "2c", 0.8501, 0.1663, 0.0214], ["O", "2c", 0.8518, 0.3341, 0.2055], ["O", "2c", 0.8617, 0.1662, 0.1442], ["O", "2c", 0.861, 0.3337, 0.0827]], "relaxed_in": "revPBE", "starting_structure": "a measured one from the Crystallography Open Database"}, "notes_on_the_results": {"notes": ["Elastic constants in GPa (atoms relaxed under strains of about 1%, x along a and y in the plane of a and b): C₁₁ = 42.0, C₁₂ = 6.6, C₁₃ = 9.2, C₂₂ = 196, C₂₃ = 60.6, C₃₃ = 179, C₄₄ = 60.9, C₅₅ = 17.1, C₆₆ = 12.8, C₁₅ = 3.0, C₂₅ = −1.5, C₃₅ = −3.6, C₄₆ = −2.7.", "A polycrystal, by Hill's mean: bulk modulus 48.7 GPa, shear modulus 32.4 GPa, Young's modulus 79.5 GPa, Poisson's ratio 0.23. The crystal is so anisotropic that the mean is only a rough guide, since Reuss's and Voigt's bounds put the bulk modulus between 34.1 and 63.2 GPa and the shear modulus between 23.9 and 40.8 GPa."]}, "run_times": {"this_calculation": ["Our DFT code, revPBE relaxation in a fixed cell for the elastic constants, 9 runs (291 atoms, 12 k-points): from 8.7 min (4 steps) to 48 min (7 steps) on 16 vCPUs, summing to 2.7 h."]}}